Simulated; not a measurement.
{"formula": "Sc4PdInGa2", "space_group": "R-3m", "property": "orbital make-up of the electronic states", "method": {"name": "r²SCAN, with Löwdin's projections of the states", "program": "our DFT code", "known_error": "In our tests on 61 crystals, our DFT code and VASP agreed within 0.05 eV on a centre and 1 point on a share nine times in ten, but another choice of orbitals often changes a share by 10 to 60% of itself, and typically moves a centre by 0.1 eV, or by 0.3 for an early metal's d and 0.7 for a metal's p."}, "notes": ["Our DFT code projects the states on free atoms' orbitals, made orthogonal by Löwdin's method, and our own script averages over energy, so counts and shares are approximate.", "A shell's centre is the mean energy of the middle 80% of its filled states, over all its element's atoms, and its marks are the means around their 10% and 90% points. Its count includes its share of the bonds, so a formally empty shell has one too.", "Energies are from the Fermi level, and states are counted down to −12 eV, or −17 for Sc 3d, In 5s, In 5p, Ga 4s and Ga 4p. A shell may have gaps between its marks, so its centre is a mean and needn't be a level. Weight in a distant band can pull a mark far out, and the centre too.", "Densities of states are of both spins, and are converged to about 5%, except beside narrow peaks and in dips. Those at the Fermi level are averaged over about 0.1 eV, so beside a steep edge they take in its tail.", "The rest of the states lies in shells that aren't named, such as most elements' outer s, or in no orbital, as between the atoms. Most metals' empty p shells aren't projected on, so their neighbours' counts and shares take in part of that weight.", "The d shell of Sc is wide enough to take in part of the neighbours' states, so its weight in the filled states and at the Fermi level can be too high.", "These states are calculated without spin–orbit coupling, which would split In 5p."], "structure": {"cell": {"a": 4.793, "c": 23.495}, "sites": [["Sc", "6c", 0, 0, 0.1191], ["Sc", "6c", 0, 0, 0.3708], ["Pd", "3a", 0, 0, 0], ["In", "3b", 0, 0, 0.5], ["Ga", "6c", 0, 0, 0.2497]], "relaxed_in": "r²SCAN", "starting_structure": "a calculated one from the Alexandria database"}, "values": {"filled_shells": {"Sc 3d": {"electrons_per_atom": 1.8, "centre_eV": -2.04, "lower_mark_eV": -5.2, "upper_mark_eV": -0.3}, "Pd 4d": {"electrons_per_atom": 9.3, "centre_eV": -3.59, "lower_mark_eV": -4.0, "upper_mark_eV": -2.5}, "In 5s": {"electrons_per_atom": 1.2, "centre_eV": -6.27, "lower_mark_eV": -8.4, "upper_mark_eV": -3.1}, "In 5p": {"electrons_per_atom": 2.4, "centre_eV": -2.91, "lower_mark_eV": -6.9, "upper_mark_eV": -0.9}, "Ga 4s": {"electrons_per_atom": 1.3, "centre_eV": -6.66, "lower_mark_eV": -8.2, "upper_mark_eV": -2.9}, "Ga 4p": {"electrons_per_atom": 2.6, "centre_eV": -2.53, "lower_mark_eV": -5.2, "upper_mark_eV": -0.8}}, "states_at_the_fermi_level_per_eV_per_atom": 0.48, "mean_states_per_eV_per_atom_in_ranges_from_the_fermi_level": {"−1.5 to 0 eV": 0.5, "−0.3 to 0 eV": 0.46, "0 to 0.3 eV": 0.73, "0 to 1.5 eV": 1.15}, "shares_at_the_fermi_level_percent": {"Sc 3d": 67, "Ga 4p": 9, "Pd 4d": 8, "In 5p": 7, "Ga 4s": 2, "In 5s": 1, "the rest": 7}, "states_at_the_fermi_level_per_eV_per_atom_of_its_element": {"Sc 3d": 0.64, "Pd 4d": 0.3, "In 5s": 0.029, "In 5p": 0.25, "Ga 4s": 0.033, "Ga 4p": 0.18}}, "ground_state": {"method": "r²SCAN", "program": "our DFT code", "energy_above_hull_meV_per_atom": 68, "magnetic_order": "none"}, "notes_on_the_results": {"notes": ["Within 1.5 eV of the Fermi level the density of states, per eV and atom and averaged over about 0.1 eV, is highest (1.53) at +1.40 eV. Within 1.5 eV of the Fermi level it is lowest (0.45) at the lower end of that range."]}, "run_times": {"this_property": ["Our DFT code, r²SCAN single point with density of states (8 atoms, 9×9×9 k-mesh, 16×16×16 k-mesh for the density of states): 44 s on 16 vCPUs (Intel Xeon)."]}}